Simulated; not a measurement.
{"material": "Ti₂AlC on 6H-SiC(000-1)", "family": "contacts to silicon carbide", "design": {"semiconductor": "6H-SiC", "face": "(000-1)", "contact": "Ti2AlC"}, "name": "Ti₂AlC on 6H-SiC(000-1)", "semiconductor": "6H-SiC", "semiconductor_face": "(000-1)", "contact": "Ti2AlC", "contact_structure": "MAX phase", "contact_space_group": "P6_3/mmc", "spin": "none, so any magnetic order is left out", "terminating_element": null, "segregated_element": null, "method": "Periodic cells of alternating semiconductor and contact, each with two interfaces and its own orientation of the contact, which takes the strain. The learned potential PET-MAD chose each cell's endings and arrangement. Our DFT code then relaxed all but the semiconductor's middle in r²SCAN (PAW, 480 eV). A barrier joins r²SCAN's Fermi level to the bulk's HSE06 band edges through the electrostatic potential in that middle, with spin–orbit coupling in the valence edge. It is the named face's, and the interface energy is the mean of that face's and the opposite one's. The interface energy is against the bulk semiconductor and the strained contact, whose strain energy is the learned potential's, at the chemical potentials given, and against the pure element for any added atoms. A relaxation has settled once its forces are under 0.12 eV/Å and the next step promises under 0.03 eV, or once they are under 0.35 eV/Å and two steps have gained under 0.03 eV.", "check_against_measurements": {"summary": "This method failed its comparison with measurements on such contacts. Against 8 published barriers of cleanly laid or reacted contacts on bare 6H-SiC, it was 0.39 eV off (root mean square), and 0.18 eV too high on average. Seven more, on oxygen-covered 3C-SiC, were 0.71 eV too low. Over all 15, the difference between two contacts was 0.51 eV off, which is worse than the 0.41 eV of predicting none, and had the right sign in only 12 of 23 pairs that differ by 0.2 eV or more. Most compounds, and interface energies, are unchecked. The calculated gaps are 0.11 to 0.14 eV under the measured ones in Hara's thesis (Kyoto University). So these values are this method's, and aren't known to be a real contact's.", "properties": {}}, "notes": ["a negative interface energy may mean that the two crystals gain by reacting, or may come from a free chemical potential's being put in the middle of its range. The barrier is that of the arrangements found, and another search could give a different one", "on this polar face the barrier is rough, as the potential's slope in the semiconductor's middle is followed in a straight line to the face", "every interface is clean and at 0 K; the search lets the outer 3 to 4 Å of each crystal mix, which for a reactive metal can take up most or all of the contact, as that may be only 11 Å thick", "the search is short and can miss the lowest arrangement, and the barriers have no image lowering or band bending", "the k-mesh is shifted to leave out the zone's centre, so states at a band's very edge aren't sampled; a negative barrier means that the Fermi level lies in the band, and its size is rough", "VASP supplied the band edges' small steps from the k-mesh to the true extrema, and the spin–orbit shift", "the search could add or remove outer atoms, so the element that meets the contact needn't be the one that usually ends this face"], "electron_barrier_eV": 0.4, "hole_barrier_eV": 2.5, "hse06_band_gap_eV": 2.91, "interface_energy_J_per_m2": -1.02, "values_are": "means over the cells", "cells_without_a_result": 0, "barrier_standard_error_eV": 0.27, "barrier_standard_error_is": "from the 0.27 eV by which such a contact's cells usually scatter", "chemical_potentials_against_the_elements_eV": {"Si": -0.36, "C": -0.36, "Ti": -0.74, "Al": -1.48}, "cells": [{"contact_face": "(0001)", "contact_strains_percent": [0.7, 0.7], "area_angstrom2": 24.6, "formula": "C36Al6Si27Ti18", "electron_barrier_eV": 0.4, "hole_barrier_eV": 2.5, "interface_energy_J_per_m2": -1.02, "rough_electron_barrier_at_the_opposite_face_eV": 0.82, "k_mesh": [6, 6, 1], "largest_force_eV_per_angstrom": 0.057, "relaxation_settled": true, "thickest_mixed_layer_angstrom": 0.0, "contact_atoms": 33, "contact_atoms_over_3.6_angstrom_from_the_semiconductors": 24, "structure_from_the_learned_potential": {"lattice_angstrom": [[4.615, 2.664, 0.0], [-4.615, 2.664, 0.0], [-0.009, -0.012, 40.36]], "species": ["Ti", "Ti", "Ti", "C", "C", "C", "Ti", "Ti", "Ti", "Si", "Si", "Si", "C", "C", "C", "Si", "Si", "Si", "C", "C", "C", "Si", "Si", "Si", "C", "C", "C", "Si", "Si", "Si", "C", "C", "C", "Si", "Si", "Si", "C", "C", "C", "Si", "Si", "Si", "C", "C", "C", "Si", "Si", "Si", "C", "C", "C", "Si", "Si", "Si", "C", "C", "C", "Si", "Si", "Si", "C", "C", "C", "Ti", "Ti", "Ti", "C", "C", "C", "Ti", "Ti", "Ti", "Al", "Al", "Al", "Ti", "Ti", "Ti", "C", "C", "C", "Ti", "Ti", "Ti", "Al", "Al", "Al"], "cartesian_positions_angstrom": [[-1.536, 4.444, -14.658], [0.003, 1.779, -14.658], [1.541, 4.444, -14.658], [1.541, 2.666, -13.538], [0.003, 5.331, -13.538], [-1.536, 2.666, -13.538], [-3.075, 3.556, -12.336], [3.078, 3.556, -12.336], [0.001, 3.556, -12.336], [1.538, 4.442, -10.351], [-0.0, 1.778, -10.351], [-1.539, 4.442, -10.351], [3.077, 3.555, -9.764], [-0.0, 3.555, -9.764], [-3.077, 3.555, -9.764], [3.076, 3.555, -7.861], [-0.001, 3.554, -7.861], [-3.078, 3.555, -7.862], [-1.539, 2.667, -7.256], [-0.001, 5.33, -7.256], [1.538, 2.666, -7.256], [-1.538, 2.666, -5.347], [0.0, 0.001, -5.347], [1.539, 2.666, -5.347], [1.538, 0.889, -4.726], [-1.538, 0.889, -4.726], [0.0, 3.553, -4.726], [1.538, 0.888, -2.831], [-1.538, 0.888, -2.831], [0.0, 3.553, -2.831], [0.0, 1.776, -2.204], [1.538, 4.441, -2.204], [-1.538, 4.441, -2.204], [0.0, 1.776, -0.317], [1.538, 4.441, -0.317], [-1.538, 4.441, -0.317], [-1.538, 2.664, 0.307], [0.0, 0.0, 0.307], [1.538, 2.664, 0.307], [-1.538, 2.664, 2.2], [0.0, 0.0, 2.2], [1.538, 2.664, 2.2], [0.0, 1.776, 2.831], [1.538, 4.441, 2.831], [-1.538, 4.441, 2.831], [-0.0, 1.774, 4.713], [1.538, 4.439, 4.713], [-1.538, 4.438, 4.713], [1.538, 0.886, 5.349], [-1.539, 0.886, 5.349], [0.0, 3.55, 5.348], [-0.001, 3.55, 7.223], [-3.078, 3.549, 7.223], [-1.539, 0.885, 7.223], [1.538, 2.661, 7.856], [-1.539, 2.661, 7.856], [-4.616, 2.661, 7.856], [-1.537, 2.661, 9.732], [1.54, 2.661, 9.732], [0.001, -0.003, 9.732], [0.002, 3.549, 10.411], [-1.537, 0.884, 10.411], [1.54, 0.884, 10.411], [3.076, 1.773, 12.027], [-0.0, 1.773, 12.027], [-3.077, 1.773, 12.027], [1.538, 2.66, 13.194], [-1.538, 2.66, 13.194], [-0.0, -0.004, 13.194], [-1.538, 0.885, 14.326], [-0.0, 3.549, 14.326], [1.538, 0.885, 14.326], [-3.08, 1.774, 16.604], [3.073, 1.774, 16.604], [-0.004, 1.774, 16.604], [-1.544, 0.882, 18.87], [-0.006, 3.547, 18.87], [1.532, 0.882, 18.87], [-1.544, 2.658, 20.013], [-0.006, -0.006, 20.013], [1.532, 2.658, 20.013], [-3.083, 1.77, 21.156], [3.07, 1.77, 21.156], [-0.006, 1.77, 21.156], [-1.546, 0.883, 23.426], [-0.007, 3.547, 23.426], [1.531, 0.883, 23.426]]}, "structure_relaxed_in_r2scan": {"lattice_angstrom": [[4.615, 2.664, 0.0], [-4.615, 2.664, 0.0], [-0.006, -0.005, 40.398]], "species": ["Ti", "Ti", "Ti", "C", "C", "C", "Ti", "Ti", "Ti", "Si", "Si", "Si", "C", "C", "C", "Si", "Si", "Si", "C", "C", "C", "Si", "Si", "Si", "C", "C", "C", "Si", "Si", "Si", "C", "C", "C", "Si", "Si", "Si", "C", "C", "C", "Si", "Si", "Si", "C", "C", "C", "Si", "Si", "Si", "C", "C", "C", "Si", "Si", "Si", "C", "C", "C", "Si", "Si", "Si", "C", "C", "C", "Ti", "Ti", "Ti", "C", "C", "C", "Ti", "Ti", "Ti", "Al", "Al", "Al", "Ti", "Ti", "Ti", "C", "C", "C", "Ti", "Ti", "Ti", "Al", "Al", "Al"], "cartesian_positions_angstrom": [[-1.538, 4.443, -14.712], [0.0, 1.779, -14.712], [1.539, 4.443, -14.712], [1.539, 2.664, -13.602], [0.0, 5.328, -13.602], [-1.538, 2.664, -13.602], [-3.076, 3.552, -12.4], [3.077, 3.552, -12.4], [0.0, 3.552, -12.4], [1.539, 4.443, -10.386], [0.0, 1.778, -10.386], [-1.538, 4.442, -10.386], [3.077, 3.554, -9.745], [0.0, 3.554, -9.745], [-3.076, 3.554, -9.744], [3.077, 3.553, -7.869], [0.001, 3.554, -7.869], [-3.075, 3.553, -7.869], [-1.537, 2.665, -7.243], [0.001, 5.33, -7.243], [1.539, 2.665, -7.243], [-1.538, 2.665, -5.352], [0.0, 0.0, -5.352], [1.538, 2.665, -5.352], [1.538, 0.889, -4.716], [-1.538, 0.889, -4.716], [0.0, 3.553, -4.716], [1.538, 0.888, -2.831], [-1.538, 0.888, -2.831], [0.0, 3.553, -2.831], [0.0, 1.776, -2.204], [1.538, 4.441, -2.204], [-1.538, 4.441, -2.204], [0.0, 1.776, -0.317], [1.538, 4.441, -0.317], [-1.538, 4.441, -0.317], [-1.538, 2.664, 0.307], [0.0, 0.0, 0.307], [1.538, 2.664, 0.307], [-1.538, 2.664, 2.2], [0.0, 0.0, 2.2], [1.538, 2.664, 2.2], [0.0, 1.776, 2.831], [1.538, 4.441, 2.831], [-1.538, 4.441, 2.831], [-0.002, 1.775, 4.719], [1.537, 4.44, 4.719], [-1.539, 4.44, 4.719], [1.537, 0.888, 5.347], [-1.54, 0.887, 5.347], [-0.001, 3.551, 5.347], [-0.002, 3.55, 7.235], [-3.079, 3.55, 7.235], [-1.54, 0.886, 7.235], [1.536, 2.662, 7.858], [-1.54, 2.662, 7.858], [-4.617, 2.662, 7.858], [-1.542, 2.661, 9.751], [1.535, 2.661, 9.751], [-0.003, -0.004, 9.751], [-0.003, 3.549, 10.401], [-1.542, 0.885, 10.401], [1.535, 0.885, 10.401], [3.073, 1.774, 12.038], [-0.004, 1.774, 12.038], [-3.08, 1.774, 12.038], [1.534, 2.661, 13.194], [-1.542, 2.661, 13.194], [-0.004, -0.004, 13.194], [-1.542, 0.883, 14.32], [-0.004, 3.548, 14.32], [1.534, 0.883, 14.32], [-3.081, 1.763, 16.577], [3.072, 1.763, 16.577], [-0.005, 1.763, 16.577], [-1.543, 0.884, 18.85], [-0.005, 3.548, 18.85], [1.533, 0.884, 18.85], [-1.544, 2.659, 19.989], [-0.005, -0.005, 19.989], [1.533, 2.659, 19.989], [-3.082, 1.77, 21.136], [3.072, 1.77, 21.136], [-0.005, 1.77, 21.136], [-1.544, 0.889, 23.402], [-0.005, 3.553, 23.402], [1.533, 0.889, 23.402]]}}], "notes_on_the_results": {"notes": ["the chemical potentials given are in the middle of the range that the two crystals allow; the search could add or remove atoms at those, as if from a reservoir, and the interface energy includes what that gained; had the two crystals been their only source, with pure elements left over, the same cells would give about 0.4 J/m², or less if those elements reacted in turn"]}, "run_times": ["structure search with the learned potential PET-MAD, 2 runs (87 to 203 atoms): 442 to 1,185 s each on 16 vCPUs (AMD EPYC).", "r²SCAN relaxation in our DFT code (87 atoms): 415 s on 16 vCPUs (Intel Xeon).", "r²SCAN single point in our DFT code (87 atoms): 133 s on 16 vCPUs (AMD EPYC)."]}